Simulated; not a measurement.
{"material": "amorphous SiO₂/largely crystalline HfO₂ with an oxide layer of 75% La and 25% Zr", "family": "dipole layers between amorphous silica and largely crystalline hafnia", "design": {"dopant": "La", "codopant": "Zr", "share": 25}, "added_cations_1e14_per_cm2": {"La": 5.44, "Zr": 1.81}, "method": "Learned potentials made this structure. NEP89 quenched the two films, and PET-MAD relaxed them, and then, with every mass set to 25 u, melted the middle of the stack at 5000 K, held it at 3200 K for 4.5 ps, cooled it to 1400 K in 9 ps and then to 100 K, and relaxed it. r²SCAN at 500 eV (PAW, Γ point, dipole correction) then relaxed it for up to 12 steps, towards 0.12 eV/Å. Atoms tagged 0 stayed where the potentials put them, and those tagged 2 moved as one body. The undoped stacks' and crystalline oxides' values were calculated beforehand in the DFT code, with the same PAW files. A threshold shift is the vacuum step of a blank, which is the same stack with a layer of HfO₂, less this stack's.", "check_against_measurements": "This method missed its check: for six elements, differences between mean shifts were 0.32 V off, where 0.25 was allowed and predicting no change gives 0.44. That supports a large change's direction, and not its size. The other quantities are unchecked. No measured shift was compared for Zr.", "limits": "There is no silicon channel, gate metal or fixed charge, and the layer was put at the interface by hand. The potentials have no explicit long-range electrostatics. PET-MAD's energies favour large dipoles more than r²SCAN's do, so it probably exaggerates differences between layers. The slab's free faces can set its gap. The melt's height is fixed by an assumed volume for each oxide, which the added thickness mostly repeats.", "note": "This is one small glass. Its step scatters from glass to glass by 0.6 to 1.2 V, depending on the layer, so only the mean of many is a prediction. A state's shares are as the DFT code divides it among the atoms, and another division would give other shares.", "zero_of_the_shifts": "The blank only adds HfO₂ to HfO₂, which should shift nothing, yet its vacuum step lies 0.26 ± 0.05 V from that of the stack with no layer, for an unknown cause. So the zero of these shifts is unsure by about that much, and those from the blank were mostly more negative than the measured ones.", "threshold_shift_of_all_cells_V": {"mean": -0.582, "standard_error": 0.071, "cells": 128, "mean_from_the_stack_with_no_layer": -0.317}, "r2SCAN": {"vacuum_step_hafnia_less_silica_eV": -0.072, "slab_gap_eV": 3.737, "highest_filled_state_shares": {"O": 0.96, "Si": 0.0, "Hf": 0.04, "La": 0.0, "Zr": 0.0}, "lowest_empty_state_shares": {"O": 0.46, "Si": 0.0, "Hf": 0.54, "La": 0.0, "Zr": 0.0}, "threshold_shift_V": -1.785, "largest_force_left_eV_per_angstrom": 0.062, "dopants": {"La": {"effective_coordination_number": 5.44, "oxygen_bond_angstrom": 2.426, "share_of_its_oxygens_on_Si": 0.31, "share_of_its_oxygens_on_Hf": 0.65}, "Zr": {"effective_coordination_number": 5.47, "oxygen_bond_angstrom": 2.092, "share_of_its_oxygens_on_Si": 0.09, "share_of_its_oxygens_on_Hf": 0.73}}, "Si_O_Si_bridges": 44, "oxygens_on_one_Si": 8, "O_O_bonds": 0}, "structure_from_the_learned_potentials": {"cell_angstrom": [10.5, 10.5, 30.0], "elements": "O O Si O Si O O O O O Si Si O O O O O O O Si O O Si O O O O O Si O O O O Si O Si O Si O O Si O O O Si O O O Si O Si Si Si Si Si O O O O O O O O O Si Si Si Si O Si O Si Hf O O O Hf Hf O O O O O O Hf Hf O O O O O O O O O O O O O O O Hf Hf O O Hf Hf O O Hf Hf O O O Hf O O Hf Hf Hf O Hf O O O O O Hf O O Hf Hf O Hf O O O O Hf Hf O O Hf Hf O La O Zr La O La La O O O Zr O O O O La La O O O", "tags": "000100110111100000111011001101010000010101100100101111111100111110000000112212212121222121111221222222112111122221221122112121122211211112121112111111111111111111111", "positions_angstrom": [[3.497, 2.172, 6.549], [4.709, 10.22, 8.876], [0.591, 2.062, 8.911], [7.387, 2.542, 9.662], [2.102, 1.363, 6.56], [1.678, 7.81, 5.452], [1.003, 2.12, 10.452], [1.455, 4.409, 12.086], [9.574, 1.588, 8.568], [8.773, 0.617, 10.844], [6.025, 3.374, 9.431], [0.15, 5.42, 12.157], [5.192, 3.681, 10.749], [1.025, 2.388, 5.894], [9.637, 4.157, 6.642], [4.038, 8.484, 6.104], [7.383, 0.137, 8.518], [5.687, 0.768, 6.709], [4.565, 8.597, 10.854], [4.844, 4.869, 11.755], [0.589, 6.701, 13.066], [10.448, 8.305, 9.184], [4.457, 10.195, 10.472], [7.957, 7.019, 13.206], [1.365, 6.654, 7.832], [8.922, 6.267, 8.263], [8.227, 7.665, 10.577], [2.289, 7.725, 10.129], [2.509, 8.99, 6.21], [9.438, 9.056, 12.442], [2.26, 10.498, 5.684], [2.931, 0.17, 10.679], [4.19, 7.248, 8.48], [8.236, 1.189, 9.386], [9.948, 6.637, 5.917], [6.011, 10.142, 7.851], [7.526, 5.428, 6.223], [3.88, 7.364, 10.059], [5.747, 3.474, 6.624], [4.569, 9.665, 13.749], [4.978, 2.168, 7.164], [10.202, 5.944, 10.642], [1.525, 1.509, 16.538], [4.911, 2.234, 8.807], [9.001, 5.64, 6.771], [2.972, 7.67, 15.126], [5.216, 6.1, 6.584], [1.629, 1.094, 8.108], [1.86, 1.132, 11.384], [0.963, 3.523, 8.271], [6.659, 6.109, 13.648], [9.439, 7.017, 9.648], [5.84, 10.387, 13.012], [2.439, 3.594, 13.071], [8.087, 8.233, 12.122], [4.117, 6.048, 10.922], [6.292, 7.005, 16.514], [2.599, 2.01, 12.528], [6.573, 4.87, 8.677], [2.074, 9.091, 7.762], [9.418, 1.023, 13.479], [5.371, 0.499, 11.523], [0.772, 0.055, 11.889], [2.107, 3.262, 14.598], [9.648, 0.147, 12.167], [6.244, 4.941, 7.07], [4.938, 7.596, 7.112], [1.471, 7.997, 8.758], [6.199, 8.6, 7.384], [1.042, 6.544, 6.233], [1.518, 5.007, 5.949], [0.704, 3.779, 6.669], [1.5, 8.347, 20.97], [5.848, 0.552, 18.359], [6.334, 6.58, 22.733], [9.834, 4.057, 22.543], [6.434, 4.411, 20.322], [8.084, 5.464, 23.025], [8.08, 9.344, 24.479], [8.798, 6.681, 18.004], [6.334, 4.055, 22.542], [8.09, 5.519, 20.778], [2.834, 6.579, 22.735], [1.546, 9.024, 17.382], [4.583, 5.465, 23.025], [1.082, 0.217, 23.011], [8.087, 6.905, 24.545], [4.991, 2.782, 20.274], [9.833, 1.336, 22.725], [4.647, 5.458, 20.725], [4.106, 8.065, 17.402], [8.008, 0.13, 20.804], [2.3, 3.677, 19.7], [4.581, 9.344, 24.483], [4.584, 6.904, 24.548], [7.522, 2.654, 19.948], [6.331, 9.308, 22.53], [4.582, 4.091, 24.494], [9.834, 6.582, 22.723], [4.582, 1.649, 24.54], [9.834, 9.311, 22.528], [6.334, 8.054, 24.116], [3.179, 2.03, 20.534], [4.493, 0.379, 20.944], [2.834, 9.305, 22.529], [7.889, 8.16, 17.04], [9.791, 6.137, 19.599], [1.22, 5.722, 15.938], [7.289, 2.362, 16.484], [1.083, 5.465, 23.024], [9.834, 8.052, 24.11], [1.084, 4.091, 24.496], [1.083, 1.648, 24.542], [5.367, 6.92, 14.095], [2.834, 8.054, 24.116], [2.833, 1.332, 22.724], [1.646, 10.27, 14.507], [4.934, 8.335, 15.553], [9.834, 2.798, 24.123], [6.333, 2.797, 24.122], [10.255, 8.256, 19.966], [2.278, 7.04, 16.996], [8.082, 4.09, 24.498], [2.874, 8.21, 19.663], [2.832, 4.055, 22.54], [1.183, 6.188, 20.951], [9.538, 4.596, 13.014], [4.582, 0.216, 23.01], [1.079, 6.904, 24.546], [6.333, 1.332, 22.727], [9.652, 10.279, 19.779], [3.217, 9.743, 18.174], [8.083, 1.649, 24.544], [2.833, 5.548, 19.762], [1.031, 10.411, 20.831], [6.421, 1.043, 13.992], [9.892, 4.246, 18.874], [1.082, 9.343, 24.482], [2.819, 1.31, 15.154], [8.083, 0.218, 23.01], [8.789, 9.593, 18.091], [4.495, 2.406, 15.855], [6.254, 1.067, 20.201], [2.833, 2.798, 24.12], [1.178, 6.187, 18.521], [1.227, 3.757, 17.294], [6.883, 9.238, 12.466], [8.537, 3.011, 18.108], [5.497, 4.758, 16.547], [2.837, 1.038, 18.935], [10.414, 10.335, 16.219], [8.261, 2.838, 14.261], [9.57, 3.618, 16.212], [6.566, 9.547, 16.001], [9.275, 8.258, 15.666], [5.856, 0.951, 16.344], [9.766, 1.406, 18.488], [6.287, 5.3, 12.293], [3.468, 5.438, 17.776], [3.947, 10.385, 16.315], [9.703, 5.988, 15.062], [2.182, 8.496, 13.214], [7.186, 5.017, 14.731], [3.901, 4.315, 12.939], [6.764, 4.472, 18.338]]}, "structure_after_r2SCAN": {"cell_angstrom": [10.5, 10.5, 30.0], "elements": "O O Si O Si O O O O O Si Si O O O O O O O Si O O Si O O O O O Si O O O O Si O Si O Si O O Si O O O Si O O O Si O Si Si Si Si Si O O O O O O O O O Si Si Si Si O Si O Si Hf O O O Hf Hf O O O O O O Hf Hf O O O O O O O O O O O O O O O Hf Hf O O Hf Hf O O Hf Hf O O O Hf O O Hf Hf Hf O Hf O O O O O Hf O O Hf Hf O Hf O O O O Hf Hf O O Hf Hf O La O Zr La O La La O O O Zr O O O O La La O O O", "tags": "000100110111100000111011001101010000010101100100101111111100111110000000112212212121222121111221222222112111122221221122112121122211211112121112111111111111111111111", "positions_angstrom": [[3.497, 2.172, 6.549], [4.709, 10.22, 8.876], [0.591, 2.062, 8.911], [7.394, 2.551, 9.638], [2.102, 1.363, 6.56], [1.678, 7.81, 5.452], [1.045, 2.199, 10.432], [1.495, 4.543, 11.987], [9.574, 1.588, 8.568], [8.762, 0.656, 10.841], [6.028, 3.37, 9.423], [0.138, 5.482, 12.1], [5.176, 3.672, 10.724], [1.025, 2.388, 5.894], [9.637, 4.157, 6.642], [4.038, 8.484, 6.104], [7.383, 0.137, 8.518], [5.687, 0.768, 6.709], [4.562, 8.633, 10.846], [4.864, 4.921, 11.665], [0.523, 6.799, 12.957], [10.448, 8.305, 9.184], [4.465, 10.233, 10.464], [7.933, 7.106, 13.123], [1.365, 6.654, 7.832], [8.922, 6.267, 8.263], [8.21, 7.727, 10.515], [2.291, 7.775, 10.128], [2.509, 8.99, 6.21], [9.489, 9.093, 12.357], [2.26, 10.498, 5.684], [2.959, 0.242, 10.732], [4.19, 7.248, 8.48], [8.236, 1.189, 9.386], [9.948, 6.637, 5.917], [6.011, 10.142, 7.851], [7.526, 5.428, 6.223], [3.88, 7.405, 10.051], [5.747, 3.474, 6.624], [4.58, 9.766, 13.543], [4.978, 2.168, 7.164], [10.18, 5.952, 10.579], [1.388, 1.756, 16.265], [4.911, 2.234, 8.807], [9.001, 5.64, 6.771], [2.95, 7.781, 14.916], [5.216, 6.1, 6.584], [1.629, 1.094, 8.108], [1.876, 1.224, 11.394], [0.963, 3.523, 8.271], [6.612, 6.189, 13.464], [9.424, 7.041, 9.63], [5.872, 10.502, 12.891], [2.455, 3.768, 13.017], [8.108, 8.317, 12.053], [4.074, 6.048, 10.837], [6.279, 7.143, 16.183], [2.568, 2.13, 12.554], [6.573, 4.87, 8.677], [2.074, 9.091, 7.762], [9.413, 1.055, 13.466], [5.451, 0.591, 11.387], [0.759, 0.149, 11.815], [2.104, 3.537, 14.542], [9.652, 0.199, 12.152], [6.244, 4.941, 7.07], [4.938, 7.596, 7.112], [1.471, 7.997, 8.758], [6.199, 8.6, 7.384], [1.042, 6.544, 6.233], [1.518, 5.007, 5.949], [0.704, 3.779, 6.669], [1.414, 8.56, 20.658], [5.514, 0.521, 18.144], [6.139, 6.822, 22.413], [9.639, 4.299, 22.224], [6.258, 4.59, 20.021], [7.889, 5.707, 22.706], [7.884, 9.586, 24.159], [8.74, 6.846, 17.686], [6.139, 4.298, 22.222], [7.894, 5.735, 20.463], [2.638, 6.822, 22.415], [1.621, 9.274, 17.204], [4.388, 5.708, 22.705], [0.887, 0.459, 22.691], [7.892, 7.147, 24.226], [4.787, 2.932, 19.962], [9.638, 1.579, 22.405], [4.5, 5.653, 20.453], [4.124, 8.238, 17.161], [7.804, 0.334, 20.523], [2.133, 3.865, 19.411], [4.386, 9.587, 24.163], [4.388, 7.146, 24.228], [7.328, 2.817, 19.682], [6.136, 9.55, 22.21], [4.386, 4.333, 24.174], [9.638, 6.825, 22.404], [4.386, 1.891, 24.22], [9.639, 9.553, 22.208], [6.139, 8.297, 23.796], [2.946, 2.178, 20.18], [4.266, 0.519, 20.606], [2.638, 9.548, 22.209], [7.802, 8.371, 16.799], [9.664, 6.342, 19.34], [1.121, 6.003, 15.753], [7.317, 2.335, 16.367], [0.887, 5.707, 22.704], [9.639, 8.295, 23.79], [0.889, 4.333, 24.176], [0.888, 1.891, 24.222], [5.284, 6.989, 13.818], [2.638, 8.296, 23.796], [2.637, 1.574, 22.404], [1.635, 10.409, 14.336], [4.898, 8.44, 15.283], [9.638, 3.041, 23.803], [6.138, 3.04, 23.802], [10.152, 8.468, 19.687], [2.228, 7.311, 16.825], [7.887, 4.333, 24.178], [2.843, 8.379, 19.428], [2.636, 4.298, 22.22], [1.015, 6.403, 20.665], [9.54, 4.631, 12.928], [4.386, 0.458, 22.69], [0.883, 7.146, 24.226], [6.138, 1.574, 22.407], [9.497, 10.464, 19.59], [3.419, 9.96, 18.032], [7.888, 1.891, 24.224], [2.686, 5.727, 19.532], [0.923, 10.646, 20.533], [6.398, 1.188, 13.851], [9.811, 4.453, 18.676], [0.887, 9.586, 24.162], [2.746, 1.47, 14.976], [7.888, 0.461, 22.69], [8.63, 9.792, 17.898], [4.481, 2.574, 15.625], [6.047, 1.234, 19.929], [2.638, 3.04, 23.8], [1.08, 6.42, 18.283], [1.169, 3.987, 17.048], [6.952, 9.37, 12.39], [8.467, 3.19, 17.933], [5.31, 4.919, 16.296], [2.692, 1.258, 18.543], [10.41, 10.495, 16.123], [8.258, 2.945, 14.153], [9.459, 3.834, 16.039], [6.483, 9.692, 15.748], [9.217, 8.485, 15.469], [5.786, 1.082, 16.104], [9.669, 1.586, 18.33], [6.33, 5.415, 12.064], [3.37, 5.64, 17.574], [3.873, 10.572, 16.067], [9.57, 6.162, 15.006], [2.066, 8.589, 13.053], [7.07, 5.063, 14.531], [3.954, 4.4, 12.882], [6.636, 4.628, 18.046]]}, "run_times": ["melt and quench of 2 cells with the learned potential PET-MAD, 64 runs (165 atoms): 2,070 to 5,464 s each on 4 vCPUs (AMD EPYC, Intel Xeon).", "r²SCAN relaxation, 128 runs (165 atoms): 116 to 907 s each on 16 vCPUs (AMD EPYC, Intel Xeon).", "HSE06 single point, 4 runs (165 atoms): 551 to 879 s each on 16 vCPUs (AMD EPYC, Intel Xeon)."]}